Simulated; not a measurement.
{"formula": "Cs2NbCl4F2", "space_group": "I4/mmm", "property": "effective masses", "method": {"name": "r²SCAN+rVV10 without spin–orbit coupling or phonons, as the bare bands' conductivity masses, averaged over each edge's carriers at 300 K", "program": "The DFT code and BoltzTraP2 26.3.1"}, "notes": ["A carrier's mass is the harmonic mean over directions.", "The distance to the next band is the least at one k-point, among the states within 0.1 eV of the edge.", "The masses are averaged over magnetic domains.", "The moments are held in their order, which a real crystal may have lost at 300 K. Another order, even of nearly the same energy, can halve or double a heavy mass.", "The remaining notes are on the crystal's structure and ground state.", "Without a U, the gap in r²SCAN+rVV10 of a compound with moments on an open d shell can be several times too narrow.", "r²SCAN+rVV10 can choose the wrong magnetic order, or give one to a crystal that really has none."], "caution": "Some of these results are doubtful; see the notes after them.", "values": {"electron_mass_mₑ": 19, "electron_masses_by_direction_mₑ": {"in the ab plane": 24, "along c": 13}, "electron_density_of_states_mass_mₑ": 11, "effective_density_of_conduction_states_at_300_K_per_cm3": 9.5e+20, "distance_to_the_next_conduction_band_of_its_spin_eV": 0.0, "hole_mass_mₑ": 32, "hole_masses_by_direction_mₑ": {"in the ab plane": 32, "along c": 30}, "hole_density_of_states_mass_mₑ": 11, "effective_density_of_valence_states_at_300_K_per_cm3": 8.9e+20, "distance_to_the_next_valence_band_of_its_spin_eV": 2.32}, "structure": {"cell": {"a": 7.246, "c": 9.728}, "sites": [["Cs", "4d", 0, 0.5, 0.25], ["Nb", "2a", 0, 0, 0], ["Cl", "8h", 0.2401, 0.2401, 0], ["F", "4e", 0, 0, 0.1961]], "relaxed_in": "r²SCAN+rVV10", "starting_structure": "a calculated one from the Alexandria database"}, "ground_state": {"method": "r²SCAN+rVV10", "program": "dft", "energy_above_hull_meV_per_atom": 0, "magnetic_order": "antiferromagnetic"}, "notes_on_the_results": {"notes": ["The gap of these bands, 1.29 eV, is well under HSE06's, 2.57, so their edges may be other states than the real ones, or have other shapes.", "The magnetic cell is twice as large as the crystal's primitive cell. That folds the bands, so the next band can be the same one, brought from another wavevector."], "on_the_method": {"known_error": "We have no test on magnets or on bands as narrow as its electrons' and holes', whose masses depend strongly on the functional, and whose real carriers often hop as small polarons."}}, "run_times": {"this_property": ["r²SCAN+rVV10 single point with band energies, 5 runs (18 atoms, 72 k-points, spin-polarised): from 15 s (bands at 26 k-points) to 2.1 min (bands at 320 k-points) on 16 vCPUs, summing to 4.2 min.", "BoltzTraP2, band interpolation and Boltzmann transport (18 atoms, 8 bands, 78 irreducible k-points): 2 s on 4 vCPUs (Intel Xeon).", "Together these used 68 vCPU-minutes."]}}